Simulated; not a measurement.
{"property": "binding energies and charge levels of a defect pair", "host": "α-quartz SiO₂", "formula": "SiO2", "space_group": "P3_221", "defect": "B on a site of Si next to Hf on a site of Si", "symbol": "B_Si–Hf_Si", "method": "The defects' values and the gaps are calculated by DFT, and not measured. The main ones are the hybrid HSE06's, with PBE0's and r²SCAN's beside them where those were obtained. The program is the DFT code, a plane-wave PAW code, at 420 eV, with one mean-value k-point in each supercell. In every functional the cell is held at r²SCAN's lattice, and the host's sites and the distances between them are r²SCAN's. At each charge r²SCAN relaxed many starts in the small cell (sites, bonds made or broken, spins and random moves), and the best of those in the main cell. HSE06 then relaxed the best few at the charges that might be stable, with further starts where a carrier might settle on one atom. PBE0, whose gap is wider, relaxed HSE06's lowest states again. Charged cells have Kumagai and Oba's correction (Phys. Rev. B 89, 195205), by our own code, with the static permittivity. Band edges are the perfect crystal's in the same functional, a hybrid's from a coarse mesh plus r²SCAN's change to a fine one, and they aren't shifted to the measured gap. As a check of the size, r²SCAN's lowest structures were relaxed again in the large cell. There is no spin–orbit coupling, dispersion term or vibrational energy. Each run's spin is collinear and fixed. Open shells with no net spin were tried only on dangling bonds in a covalent crystal, or where some moments had turned over by themselves. Holes on separate anions were mostly tried only with parallel spins, so their net spin is undecided.", "known_error": "Against 60 measured levels of pairs, most of them in Si and none a deep one in an oxide, this method's HSE06 missed by 0.09 eV on average and by at most 0.42, so close levels or spins may be in the wrong order, and 14 of the 60 came out metastable or at or beyond a band's edge. Against 18 measured binding energies HSE06 missed by 0.21 eV on average and by at most 0.74, nearly always binding too strongly. Other functionals' values weren't checked against measurements. Levels in wide-gap oxides and nitrides are probably less sure, since they move with the share of exact exchange. The large cell moved about 95% of r²SCAN's levels and bindings by 0.09 eV or less, though it tends to move a layered host's further. Searching 61 defects again, with three times the random moves, found a lower state in HSE06 for 5 of them, by 0.2 to 0.5 eV, and at 7 of 183 stable charges.", "definitions": "The two parts are nearest neighbours of their kinds of site, and an interstitial lies beside its partner or on an atom beside it. A binding energy is the separate parts' energy less the pair's, so it's positive where they attract. At a fixed charge the parts share it in the cheapest way that their counted states allow, which may leave a hole (h⁺) or an electron (e⁻) to the crystal. At a given Fermi level each has its own stable charge, and electrons come and go at that level. A neutral defect is the lowest of its neutral state and its charged ones with their carriers given to the crystal, at the band's edge or self-trapped. Each charge has the lowest sites, shape and spin that were found for it, so a level may join states on unlike sites. Levels are thermodynamic. Stable charges, structures and unlabelled values are HSE06's. A level at or just beyond an edge is of a localised state, and may lie inside the real gap, above all where HSE06's is too narrow. Another functional's values are for the same charges, from its own valence band, and may lie outside its own gap. They're left out where no such state was obtained in it, or its lowest isn't counted. A state isn't counted if a carrier has over 30% of its weight spread on the far half of the atoms, so shallow, hydrogen-like levels are missing, and such a donor or acceptor shows as charged across the gap. Nor is one in which the host breaks down at an extreme charge, by joining its anions with more holes than the parts bring or by further atoms leaving their sites, though most that have a milder charge's shape do count, as do most pairs with v_O at +2. Such states weren't searched in full. A state's energy is its cell's less the perfect cell's, with its electrons exchanged at the valence band's top and no reservoir for its atoms. Its nearest atoms are in Å from its middle. An atom's moment is the spin in its share of the cell, which can be a neighbour's dangling bond's. A small v is a vacancy.", "notes_with_values_in_HSE06_unless_they_name_another_method": ["Some of these results are doubtful; see the notes after them."], "band_gap_eV": {"HSE06": 7.78, "PBE0": 8.55, "r2SCAN": 6.6}, "binding_energies": {"at_fixed_charge": [{"reaction": "B_Si(+1) + Hf_Si(0) → B_Si–Hf_Si(+1)", "doubt": "Undecided, since in HSE06 it would move by +0.9 eV with the rearranged states that aren't counted.", "binding_eV": {"HSE06": 0.52, "PBE0": 0.53, "r2SCAN": 0.36}}, {"reaction": "B_Si(0) + Hf_Si(0) → B_Si–Hf_Si(0)", "binding_eV": {"HSE06": 0.44, "PBE0": 0.43, "r2SCAN": 0.42, "r2SCAN_in_the_large_cell": 0.37}}, {"reaction": "B_Si(-1) + Hf_Si(0) → B_Si–Hf_Si(-1)", "binding_eV": {"HSE06": 0.27, "PBE0": 0.27, "r2SCAN": 0.27, "r2SCAN_in_the_large_cell": 0.23}}], "by_fermi_level_in_HSE06": [{"fermi_level": "the valence band's top", "reaction": "B_Si(+1) + Hf_Si(0) → B_Si–Hf_Si(+1)", "binding_eV": {"HSE06": 0.52}}, {"fermi_level": "mid-gap", "reaction": "B_Si(-1) + Hf_Si(0) → B_Si–Hf_Si(-1)", "binding_eV": {"HSE06": 0.27}}, {"fermi_level": "the conduction band's bottom", "reaction": "B_Si(-1) + Hf_Si(0) → B_Si–Hf_Si(-1)", "binding_eV": {"HSE06": 0.27}}], "between_neutral_defects_in_HSE06": {"binding_eV": {"HSE06": 0.44}, "with_their_carriers_in_the_crystal": []}}, "stable_charges_in_HSE06": [1, 0, -1], "charge_transition_levels": [{"transition": "(+1/0)", "above_valence_band_eV": {"HSE06": 0.35, "PBE0": 0.73, "r2SCAN": -0.18}, "below_conduction_band_in_HSE06_eV": 7.43}, {"transition": "(0/-1)", "above_valence_band_eV": {"HSE06": 2.06, "PBE0": 2.45, "r2SCAN": 1.32, "r2SCAN_in_the_large_cell": 1.32}, "below_conduction_band_in_HSE06_eV": 5.72}], "parts_alone": {"B_Si": {"stable_charges_in_HSE06": [1, 0, -1], "charge_transition_levels": [{"transition": "(+1/0)", "above_valence_band_eV": {"HSE06": 0.26, "PBE0": 0.63, "r2SCAN": -0.12, "r2SCAN_in_the_large_cell": -0.11}, "below_conduction_band_in_HSE06_eV": 7.52}, {"transition": "(0/-1)", "above_valence_band_eV": {"HSE06": 1.89, "PBE0": 2.29, "r2SCAN": 1.17, "r2SCAN_in_the_large_cell": 1.18}, "below_conduction_band_in_HSE06_eV": 5.89}]}, "Hf_Si": {"stable_charges_in_HSE06": [0], "charge_transition_levels": [], "levels_at_or_just_beyond_an_edge_in_HSE06": [{"transition": "(0/-1)", "above_valence_band_eV": {"HSE06": 7.77, "PBE0": 8.18, "r2SCAN": 6.81, "r2SCAN_in_the_large_cell": 6.85}, "below_conduction_band_in_HSE06_eV": 0.01, "below_conduction_band_in_PBE0_eV": 0.37}]}}, "states": [{"method": "HSE06", "charge": 2, "stable_for_fermi_levels_eV": null, "net_spin_μB": 3, "structure": "One B lies on a 4-fold site of Si, with 4 O at 1.42 to 1.44 Å. One Hf lies 0.32 Å from a 4-fold site of Si, with 4 O at 1.88 to 2.01 Å. Those two atoms are 3.25 Å apart. Its largest moments, in μB, are 0.55 on O, 0.52 on O, 0.52 on O, 0.44 on O, 0.40 on O and 0.26 on O.", "energy_eV": {"HSE06": -14600.771}, "of_which_Kumagai_Oba_correction_eV": 1.575}, {"method": "HSE06", "charge": 1, "stable_for_fermi_levels_eV": [0.0, 0.35], "net_spin_μB": 2, "structure": "One B lies on a 4-fold site of Si, with 4 O at 1.42 to 1.45 Å. One Hf lies on a 4-fold site of Si, with 4 O at 1.89 to 2.04 Å. Those two atoms are 3.27 Å apart. Its largest moments, in μB, are 0.61 on O, 0.56 on O, 0.38 on O and 0.35 on O.", "energy_eV": {"HSE06": -14601.617}, "of_which_Kumagai_Oba_correction_eV": 0.494, "nearest_atoms": ["B 0.47 -1.26 -0.93", "Hf -0.47 1.26 0.93", "O 1.17 -1.91 0.13", "O -0.34 -0.15 -0.55", "O 1.25 -0.57 -1.90", "O -0.38 -2.34 -1.39", "O -1.14 2.88 0.21", "O 1.19 1.59 1.79", "O -1.72 0.59 2.20"], "next_state_found": {"method": "HSE06", "higher_by_eV": {"HSE06": 0.08}, "net_spin_μB": 2, "structure": "One Hf lies on a 4-fold site of Si, with 4 O at 1.89 to 2.04 Å. One B lies on a 4-fold site of Si, with 4 O at 1.41 to 1.46 Å. Those two atoms are 3.25 Å apart. Its largest moments, in μB, are 0.61 on O, 0.61 on O, 0.38 on O and 0.29 on O."}}, {"method": "HSE06", "charge": 0, "stable_for_fermi_levels_eV": [0.35, 2.06], "net_spin_μB": 1, "structure": "One B lies on a 4-fold site of Si, with 4 O at 1.40 to 1.50 Å. One Hf lies 0.33 Å from a 4-fold site of Si, with 4 O at 1.91 to 2.03 Å. Those two atoms are 2.98 Å apart. Its largest moments, in μB, are 0.56 on O and 0.41 on O.", "energy_eV": {"HSE06": -14601.266}, "of_which_Kumagai_Oba_correction_eV": 0, "nearest_atoms": ["B -0.48 1.06 0.93", "Hf 0.48 -1.06 -0.93", "O -1.22 0.90 2.10", "O 0.94 0.94 1.14", "O -0.93 0.18 -0.15", "O -0.76 2.24 0.05", "O 1.61 -0.48 -2.35", "O 1.64 -1.92 0.31", "O -0.50 -2.47 -1.78"], "next_state_found": {"method": "HSE06", "higher_by_eV": {"HSE06": 0.02}, "net_spin_μB": 1, "structure": "One B lies 0.30 Å from a 4-fold site of Si, with 4 O at 1.40 to 1.51 Å. One Hf lies on a 4-fold site of Si, with 4 O at 1.90 to 2.01 Å. Those two atoms are 3.18 Å apart. Its largest moments, in μB, are 0.56 on O and 0.42 on O."}}, {"method": "HSE06", "charge": -1, "stable_for_fermi_levels_eV": [2.06, 7.78], "net_spin_μB": 0, "structure": "One B lies on a 4-fold site of Si, with 4 O at 1.45 to 1.48 Å. One Hf lies on a 4-fold site of Si, with 4 O at 1.88 to 1.94 Å. Those two atoms are 3.06 Å apart.", "energy_eV": {"HSE06": -14599.206}, "of_which_Kumagai_Oba_correction_eV": 0.218, "nearest_atoms": ["B -0.45 1.16 0.89", "Hf 0.45 -1.16 -0.89", "O -0.64 0.19 -0.17", "O -1.21 0.75 2.07", "O -0.87 2.47 0.38", "O 0.98 1.20 1.28", "O 1.66 -1.93 0.41", "O 1.61 -0.57 -2.33", "O -0.61 -2.57 -1.71"], "next_state_found": {"method": "HSE06", "higher_by_eV": {"HSE06": 0.05}, "net_spin_μB": 0, "structure": "One B lies on a 4-fold site of Si, with 4 O at 1.45 to 1.49 Å. One Hf lies on a 4-fold site of Si, with 4 O at 1.88 to 1.94 Å. Those two atoms are 3.05 Å apart."}}, {"method": "HSE06", "charge": -2, "stable_for_fermi_levels_eV": null, "net_spin_μB": 1, "structure": "One B lies on a 4-fold site of Si, with 4 O at 1.43 to 1.48 Å. One Hf lies on a 4-fold site of Si, with 4 O at 1.91 to 2.01 Å. Those two atoms are 3.09 Å apart. Its largest moments, in μB, are 0.39 on Hf and 0.11 on O.", "energy_eV": {"HSE06": -14590.533}, "of_which_Kumagai_Oba_correction_eV": 1.104}], "search": {"charges_tried": [-3, -2, -1, 0, 1, 2], "r2SCAN_relaxations_in_the_small_cell": 282, "r2SCAN_relaxations_in_the_main_cell": 43, "HSE06_relaxations": 30}, "host_crystal": {"lattice": "relaxed in r²SCAN", "primitive_cell_Å": ["4.9208 0.0000 0.0000", "-2.4604 4.2615 0.0000", "0.0000 0.0000 5.4165"], "atoms_Å": ["Si 2.3079 0.0000 3.6110", "Si -1.1539 1.9987 1.8055", "Si 1.3064 2.2628 0.0000", "O -1.0889 3.1153 2.9720", "O 0.3069 1.7608 1.1665", "O 0.7820 3.6469 4.7775", "O 3.2424 0.6146 2.4444", "O 1.3715 1.1462 4.2499", "O 2.7673 2.5007 0.6389"], "static_permittivity_in_r2SCAN_xx_yy_zz": [4.4, 4.4, 4.6], "supercells": {"small": {"atoms": 72, "nearest_image_Å": 10.1}, "main": {"atoms": 144, "nearest_image_Å": 13, "matrix": [[-2, 1, 0], [-2, -3, 0], [2, 1, 2]], "k_point": [0.23, -0.23, -0.25]}, "large": {"atoms": 288, "nearest_image_Å": 16.9}}}, "notes_on_the_results": {"notes_with_values_in_HSE06_unless_they_name_another_method": ["B_Si–Hf_Si(+1) has a state in which atoms of the host have joined or left their sites to take the further holes, which isn't counted. It would lie under the less positive charges for a Fermi level below 1.29 eV. The state that is given lies 0.94 eV above it.", "B_Si(+2) has a state in which atoms of the host have joined or left their sites to take the further holes, which isn't counted. It would lie under the less positive charges for a Fermi level below 0.50 eV.", "Hf_Si(-2) has a state in which atoms of the host have left their sites to take the further electrons, which isn't counted. It would lie under the more positive charges for a Fermi level above 7.18 eV."]}, "run_times": ["search of many r²SCAN relaxations, four at a time, in the small cell, 8 runs (72 atoms): 669 to 1,978 s each on 16 vCPUs (AMD EPYC).", "r²SCAN relaxation, in the main cell, 44 runs: 29 to 305 s each on 8 vCPUs (AMD EPYC, Intel Xeon).", "HSE06 band edges, in the primitive cell (9 atoms): 14 s on 32 vCPUs (AMD EPYC).", "r²SCAN band edges, in the primitive cell, 2 runs (9 atoms): 5 to 16 s each on 32 vCPUs (AMD EPYC).", "HSE06 relaxation, in the main cell, 31 runs: 5 to 28 s each on one H100.", "HSE06 relaxation, in the main cell, which ended unfinished: 29 s on one H100.", "r²SCAN relaxation, in the large cell: 27 s on 32 vCPUs (AMD EPYC).", "r²SCAN relaxation, in the large cell, 3 runs: 6 to 10 s each on one H100.", "PBE0 relaxation, in the main cell, 4 runs: 5 to 8 s each on one H100.", "PBE0 band edges, in the primitive cell (9 atoms): 12 s on 32 vCPUs (AMD EPYC)."]}